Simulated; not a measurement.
{"formula": "La4FeSb2S10", "space_group": "Pbcm", "property": "a calculation that gave no result", "of": {"calculation": "the dielectric response"}, "method": {"name": "the dielectric response, for the crystal as relaxed in r²SCAN", "program": "dft"}, "notes": ["Perturbation theory here doesn't take r²SCAN with spin. So this calculation moves atoms for the vibrations and the Born charges, and takes the electronic permittivity from HSE06, or failing that from PBEsol. It also repeats the whole in PBEsol, for comparison.", "The remaining notes are on the crystal's structure and ground state.", "r²SCAN can choose the wrong magnetic order, or give one to a crystal that really has none."], "caution": "The crystal's structure or ground state is in some doubt; see the notes after the results.", "structure": {"cell": {"a": 15.109, "b": 7.679, "c": 13.352}, "sites": [["La", "4c", 0.1245, 0.25, 0], ["La", "4c", 0.6256, 0.25, 0], ["La", "4d", 0.1907, 0.618, 0.25], ["La", "4d", 0.4376, 0.3773, 0.25], ["Fe", "4c", 0.3767, 0.25, 0], ["Sb", "4d", 0.0366, 0.9566, 0.25], ["Sb", "4d", 0.2841, 0.0455, 0.25], ["S", "4d", 0.1265, 0.2354, 0.25], ["S", "4d", 0.3739, 0.7598, 0.25], ["S", "8e", 0.0441, 0.5744, 0.1049], ["S", "8e", 0.2088, 0.588, 0.605], ["S", "8e", 0.2914, 0.0768, 0.6012], ["S", "8e", 0.4639, 0.0884, 0.1045]], "relaxed_in": "r²SCAN", "starting_structure": "a measured one from the Crystallography Open Database"}, "ground_state": {"method": "r²SCAN", "program": "dft", "energy_above_hull_meV_per_atom": 0, "magnetic_order": "antiferromagnetic"}, "notes_on_the_results": {"notes": ["It was stopped before it finished.", "The remaining notes are on the crystal's structure and ground state.", "The ground state's band edges weren't searched for again with spin–orbit coupling, so its gap with that may be too wide.", "Without a U, the gap in r²SCAN of a compound with moments on an open d shell can be several times too narrow."]}, "run_times": {"this_calculation": ["r²SCAN finite-difference Γ-point phonons with their ground state, unfinished (68 atoms, 45 k-points, spin-polarised): 13 h on 16 vCPUs (Intel Xeon)."]}}